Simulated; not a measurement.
{"formula": "Mn3B4", "space_group": "Immm", "property": "relaxed structure and ground state", "method": {"name": "PBE0", "program": "dft", "in_general": "The crystal is relaxed with density functional theory in a plane-wave PAW code, using PBE0, a hybrid functional with a quarter of exact exchange, with spin. DFT starts from a learned potential's guess (PET-MAD or PET-OMat) where that lies near the starting structure, and from the starting structure too where the guess goes far. A few collinear magnetic orders are tried wherever a moment survives, and the relaxation keeps the starting symmetry unless such an order lowers it. All this is at 0 K, for perfectly ordered crystals, without zero-point energy, spin–orbit coupling, a Hubbard U or long-range dispersion forces. Here r²SCAN relaxes each crystal first and searches its magnetic orders. PBE0 then relaxes it again on a coarser k-mesh, and its energy is corrected to the usual mesh by the change that r²SCAN shows between the two. In HSE06, where we tested it, that leaves an error of about 2 meV per atom in an insulator, and up to 20 in a metal. Where both functionals give a crystal no moments and a gap of over 0.15 eV, and r²SCAN shows that the coarser mesh displaces its structure, that is corrected in the same way.", "caveats": ["In a magnetic alloy or element, PBE0 has several states of the d orbitals, and one of lower symmetry may lie below this one. In our tests in HSE06 one did in four of eight such metals, by 0.04 to 0.21 eV per atom. Opposed spins can themselves lower the symmetry and reach such a state, so the difference between the two orders may be off by as much."]}, "notes": ["In a magnetic alloy or element, PBE0 has several states of the d orbitals, and one of lower symmetry may lie below this one. In our tests in HSE06 one did in four of eight such metals, by 0.04 to 0.21 eV per atom. Opposed spins can themselves lower the symmetry and reach such a state, so the difference between the two orders may be off by as much.", "PBE0 began from r²SCAN's result, and ran on a coarser k-mesh. Its energy is corrected to the usual mesh by the change that r²SCAN shows between the two, which in a metal leaves it uncertain by 5 to 20 meV per atom."], "caution": "Some of these results are doubtful; see the notes after them.", "values": {"volume_Å3_per_atom": 8.78, "density_g_per_cm3": 5.62, "formation_energy_eV_per_atom": -0.118, "band_gap_eV": 0.0, "magnetic_order": "ferrimagnetic", "net_spin_moment_μB_per_formula_unit": 0.08, "largest_atomic_spin_moment_μB": 3.51}, "structure": {"cell": {"a": 2.995, "b": 3.186, "c": 12.888}, "sites": [["Mn", "2a", 0, 0, 0], ["Mn", "4j", 0.5, 0, 0.1853], ["B", "4i", 0, 0, 0.4328], ["B", "4j", 0.5, 0, 0.3619]], "relaxed_in": "PBE0", "starting_structure": "a measured one from the Crystallography Open Database", "before_relaxation": {"space_group": "Immm", "cell": {"a": 2.96, "b": 3.032, "c": 12.86}, "sites": [["Mn", "2a", 0, 0, 0], ["Mn", "4j", 0.5, 0, 0.186], ["B", "4i", 0, 0, 0.443], ["B", "4j", 0.5, 0, 0.371]]}}, "measured": ["Measured at an unlisted temperature: a = 2.960 Å, b = 3.032 Å and c = 12.860 Å (Acta Chemica Scandinavica, 1950; COD 1511484). The relaxed volume is 6.5% larger. Only the cell is compared, since that entry's coordinates are uncertain."], "notes_on_the_results": {"notes": ["Relaxed Mn₃B₄: space group Immm, 7 atoms in the primitive cell, 8.78 Å³ per atom, 5.62 g/cm³", "Neighbours: Mn1 has 12 B (8 at 2.35 and 4 at 2.39 Å) and 6 Mn (4 at 2.82 and 2 at 2.99 Å). Mn2 has 7 B (2 at 2.20, 4 at 2.27 and 1 at 2.28 Å) and 8 Mn (4 at 2.75, 2 at 2.82 and 2 at 2.99 Å). B1 has 3 B (1 at 1.73 and 2 at 1.75 Å) and 6 Mn (2 at 2.20 and 4 at 2.35 Å). B2 has 2 B at 1.75 Å (117° apart) and 7 Mn (4 at 2.27, 1 at 2.28 and 2 at 2.39 Å).", "DFT ends in this structure both from the starting structure and from a learned potential's guess. Those two relaxations were in r²SCAN, from whose result PBE0 went on.", "Formation energy: −0.118 eV per atom, from antiferromagnetic δ-Mn (space group Im-3m, not its usual form) and α-rhombohedral B (space group R-3m).", "Magnetism: undecided, since PBE0 can't rank its best parallel and opposed orders. The results here are for the one that is ferrimagnetic, with a net moment of 0.08 μB per formula unit (μ₀M = 0.015 T). Spins are parallel out to 2.75 Å, and opposed in half of the Mn1–Mn2 pairs at 2.82 Å and in none of the Mn1–Mn1 pairs at 2.99 Å. The moments within atomic spheres, whose radii are about 0.4 of each atom's shortest bond and so grow with it, are Mn1 3.51 and −3.48; Mn2 −3.19 to 3.26; B1 ±0.04 and 0.00; B2 ±0.14 and ±0.10 μB. r²SCAN searched the magnetic orders from 19 collinear starts, and its best with opposed spins was then relaxed in PBE0, as were parallel spins. In PBE0 it lies 11.6 meV per Mn below them, give or take 47 on these k-meshes, which is too little to rank them. The order that can't be ranked against this one has a net moment. In r²SCAN itself, the best order with opposed spins lies 34 meV per Mn above parallel spins.", "This order shifts atoms by up to 0.04 Å, which is averaged out in the structure above.", "r²SCAN had relaxed the crystal to 8.13 Å³ per atom.", "Band gap (PBE0): none, so it is a metal."]}, "run_times": {"this_calculation": ["r²SCAN single point, 14 runs: from 4 s (7 atoms, 576 k-points, light settings) to 18 s (14 atoms, 100 k-points, spin-polarised) on 4 vCPUs (AMD EPYC), summing to 1.9 min.", "r²SCAN single point, 14 runs (spin-polarised): from 5 s (14 atoms, 288 k-points, light settings) to 24 s (14 atoms, 780 k-points) on 16 vCPUs, summing to 2.2 min.", "r²SCAN relaxation, 6 runs (spin-polarised): from 7 s (7 atoms, 675 k-points, 6 steps) to 18 s (7 atoms, 1,600 k-points, 5 steps) on 16 vCPUs, summing to 70 s.", "r²SCAN relaxation (7 atoms, 243 k-points, spin-polarised, 6 steps): 15 s on 4 vCPUs (AMD EPYC).", "r²SCAN single point (7 atoms, 160 k-points, spin-polarised): 13 s on 4 vCPUs (AMD EPYC).", "PBE0 single point, 6 runs (spin-polarised): from 97 s (7 atoms, 200 k-points) to 15 min (14 atoms, 100 k-points) on 16 vCPUs, summing to 45 min.", "PBE0 relaxation, 2 runs (spin-polarised): 4.7 min (7 atoms, 200 k-points, 8 steps) and 41 min (14 atoms, 100 k-points, 9 steps) on 16 vCPUs.", "Together these used 25 vCPU-hours."]}}